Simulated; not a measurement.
{"molecule": "MoO2(NH2)", "what": "How amidodioxomolybdenum ionises, takes up an electron and breaks into ions, in the gas", "formula": "H2MoNO2", "ligands": {"NH2": "amido"}, "about": "Each species is calculated as one molecule in vacuum, in its lowest form found. Molecules are chosen to fill series, and some have never been made.", "series": ["The ions of MO2(NH2), in the gas", "The ions of MoO2X, in the gas", "The ions of MoOₙ(NH2), in the gas", "The ions of MoO2(NH2)ₙ, in the gas", "Ions by the loss of O from MO2(NH2), in the gas", "Ions by the loss of O from MoO2X, in the gas", "Ions by the loss of O from MoO2(NH2)ₙ, in the gas", "Ions by the loss of NH2 from MO2(NH2), in the gas", "Ions by the loss of X from MoO2X, in the gas", "Ions by the loss of NH2 from MoOₙ(NH2), in the gas"], "method": {"program": "PySCF 2.15.1, with density fitting. Our own code converges most of its orbitals, by direct minimisation, moves the atoms, and does some of its sums in a faster order.", "structures": "Relaxed in ωB97X-D3(BJ) and def2-TZVP (def2-SVP on C and H past 12 atoms), with core potentials beyond Kr, and with diffuse s and p functions for an anion. Differences of its forces gave the harmonic vibrations. Hirshfeld's charges and spins rest on spherical, spin-restricted Hartree–Fock atoms in their ground configurations, with fractional fillings.", "search": "A neutral's shapes, conformers and spins were searched with the learned potential OrbMol-v2, and then with DFT. Each ion was relaxed in its likely spins, first in def2-SVP, from the neutral's structure, from forms that the potential proposed and, with up to 8 atoms, from stretched and bent ones. It's the lowest form that any start reached, even if its bonds changed. Other isomers weren't searched for, and may lie lower.", "energies": "Differences of single points on those structures, with all electrons and scalar relativity (X2C), in x2c-TZVPPall with diffuse s, p and d functions (on H, x2c-TZVPall with a diffuse s). Each electronic state is the lowest found in ωB97X-D3(BJ), and the other methods start from it. Open shells are unrestricted, and so is a singlet where that was found to lower it. The main method is ωB97M-V, whose VV10 term is added after convergence, and B2GP-PLYP is a double hybrid. Each species has the spin that is lowest in ωB97M-V, unless all three other functionals put another lower. PBE0, and r²SCAN more so, tend to spread a hole or an extra electron too widely, which makes such ions too stable. An anion counts only if it holds its electron, in ωB97M-V and at its own structure, since the energy of one that doesn't depends on the basis.", "CCSD(T)": "On BHandHLYP's determinant of the same state, in x2c-QZVPPall with diffuse s to f functions (on H, x2c-TZVPPall with diffuse s and p). The empty orbitals are cut to the natural ones with fillings over about 10⁻⁴, and MP2 adds the rest. The valence is correlated, with the outer core of groups 1 to 12 and the filled d shell of groups 13 and 14. It isn't extrapolated to a complete basis.", "shared_terms": "Every method's value includes the same spin–orbit shift, from two-component X2C with Boettger's screening, in a split-valence basis, with 30% exact and 70% non-collinear Slater exchange, whose spin part is scaled where a transition metal's spin would otherwise change. In tests that scaling itself lowered a state by up to 0.14 eV (2% of an ionisation energy), and which states had it isn't recorded. The shift can also miss much of a degenerate level's lowering, which matters most in small radicals of heavy metals. Adiabatic values and thresholds are for 0 K, with the same unscaled zero-point energies. Vertical ones have none. An affinity is positive where the anion lies below the neutral.", "neutrals_whose_search_was_refined_in_PBE0-D3(BJ)_in_dft": ["MoO2(NH2)", "MoO2", "NH2"]}, "checks_against_measurements": ["On 24 measured vertical ionisation energies of transition metals' compounds (d⁰ and d¹⁰ halides and oxides, metallocenes and two carbonyls), ωB97M-V is off by a mean of 0.22 eV (2.3%), which passes the limit of 5% that was set beforehand, as do its trends. It had no case like this one, so this counts as unchecked.", "On 23 measured adiabatic ionisation energies of transition metals' compounds (small oxides, carbonyls, Cp compounds and three monofluorides), ωB97M-V is off by a mean of 0.22 eV (2.9%), which passes the limit of 5% that was set beforehand, as do its trends. It had no case like this one, so this counts as unchecked.", "On 36 measured adiabatic electron affinities of transition metals' compounds (mostly oxides and carbonyls, with only two halides), ωB97M-V is off by a mean of 0.20 eV (9.8%), which passes the limit of 12% that was set beforehand, as do its trends. It had no case like this one, so this counts as unchecked.", "On 14 measured vertical detachment energies (two thirds of them of metal halides' closed-shell anions), ωB97M-V is off by a mean of 0.13 eV (2.7%), but that is too few to judge. It gave no value for 1 more. Its mean signed error is -2.0%, and its largest is 0.22 eV. Its differences between related molecules are 17% off, and 5 of the 5 that are clearly not zero have the right sign. The other methods' mean errors are PBE0-D3(BJ) 11.1% on 14, r²SCAN-D4 15.0% on 14, B2GP-PLYP-D3(BJ) 5.4% on 14, CCSD(T) 1.2% on 14.", "On 16 measured thresholds of dissociative ionisation (of halomethanes, three hydrides and three carbonyls), ωB97M-V is off by a mean of 0.25 eV (2.1%), which passes the limit of 3% that was set beforehand, as do its trends. It had no case like this one, so this counts as unchecked.", "Vertical affinities and the other thresholds have no check of their own."], "check_of_the_search": "120 of these molecules, of up to 25 atoms, were drawn at random and calculated again from other starts, with twice the search. Of 63 main-group ones, 59 kept their ionisation energies and adiabatic affinity within 0.05 eV (about 0.5% of an ionisation energy), and in 1 a value changed by over 0.2 eV or only one search found the ion. Of 57 with a transition metal, 54 kept their ionisation energies and adiabatic affinity within 0.05 eV (about 0.5% of an ionisation energy), and in none a value changed by over 0.2 eV or only one search found the ion.", "check_in_a_second_code": "Psi4 1.11 repeated ωB97M-V's single points for 56 small molecules drawn at random, from its own first guess and with no search for the electronic state. Of 99 adiabatic ionisation energies and affinities, 88 agree within 0.02 eV (about 0.2% of an ionisation energy, or 1% of an affinity), and 9 differ by over 0.1 eV. In 8 of those Psi4's total energies are the higher, as they would be if it stopped in a higher state. The median difference is 0.3 meV. ", "doubts": ["Some of these results are doubtful; see the notes after them."], "ionisation": {"vertical_ionisation_energy": {"eV": {"ωB97M-V": 8.91, "PBE0-D3(BJ)": 8.87, "r²SCAN-D4": 8.72, "B2GP-PLYP-D3(BJ)": 8.49, "CCSD(T)": 8.69}, "agreement": "They agree on its sign, and span 0.42 eV (5% of ωB97M-V's).", "of_which_eV": {"spin–orbit": 0.0}}, "adiabatic_ionisation_energy": {"eV": {"ωB97M-V": 8.61, "PBE0-D3(BJ)": 8.53, "r²SCAN-D4": 8.43, "B2GP-PLYP-D3(BJ)": 8.26, "CCSD(T)": 8.46}, "agreement": "They agree on its sign, and span 0.35 eV (4% of ωB97M-V's).", "of_which_eV": {"zero-point": 0.03, "spin–orbit": 0.0}}, "the_ion's_relaxation_from_the_neutral's_structure_in_ωB97M-V_eV": -0.32, "the_orbital_that_is_emptied_in_ωB97M-V": {"percent_on": {"Mo 4d": 58, "Mo 5s": 18, "O 2p": 17, "beyond the free atoms' filled and partly filled shells": 5}, "rms_radius_Å": 1.4, "without_that_electron_it_is_a": "singlet"}}, "attachment": {"vertical_electron_affinity": {"eV": {"ωB97M-V": 1.51, "PBE0-D3(BJ)": 1.32, "r²SCAN-D4": 1.2, "B2GP-PLYP-D3(BJ)": 1.31, "CCSD(T)": 1.45}, "agreement": "They agree on its sign, and span 0.31 eV (21% of ωB97M-V's).", "of_which_eV": {"spin–orbit": 0.0}}, "adiabatic_electron_affinity": {"eV": {"ωB97M-V": 1.71, "PBE0-D3(BJ)": 1.48, "r²SCAN-D4": 1.39, "B2GP-PLYP-D3(BJ)": 1.53, "CCSD(T)": 1.69}, "agreement": "They agree on its sign, and span 0.32 eV (19% of ωB97M-V's).", "of_which_eV": {"zero-point": 0.04, "spin–orbit": 0.0}}, "anion's_vertical_detachment_energy": {"eV": {"ωB97M-V": 1.77, "PBE0-D3(BJ)": 1.55, "r²SCAN-D4": 1.41, "B2GP-PLYP-D3(BJ)": 1.53, "CCSD(T)": 1.66}, "agreement": "They agree on its sign, and span 0.36 eV (20% of ωB97M-V's).", "of_which_eV": {"spin–orbit": 0.0}}, "the_ion's_relaxation_from_the_neutral's_structure_in_ωB97M-V_eV": -0.15, "the_extra_electron's_orbital_in_the_relaxed_anion_in_ωB97M-V": {"percent_on": {"Mo 4d": 62, "Mo 5s": 26, "O 2p": 9}, "rms_radius_Å": 1.6, "without_that_electron_it_is_a": "doublet"}}, "breaking": {"a_threshold_is": "The least energy that an electron has to bring, for two parts at rest in their lowest forms. An ion can appear later than that, since no barrier or rate of breaking is calculated, and attachment happens only at the molecule's resonances, which aren't calculated either. A negative threshold means that the step gives out energy. To break a bond into neutrals or an ion pair, an electron usually has to excite the molecule first, which can take several eV more than the energy given. Only the breaks that are listed were calculated, and another, such as one within a ligand or the loss of H2 or HX, may need less.", "breaks": [{"parts": [{"species": "MoO(NH2)", "name": "amidooxomolybdenum", "spins": {"MoO(NH2)": "quartet", "MoO(NH2)⁺": "triplet", "MoO(NH2)⁻": "triplet"}, "in_ωB97M-V_eV": {"adiabatic ionisation energy": 7.54, "adiabatic electron affinity": 0.94}}, {"species": "O", "name": "oxygen atom", "spins": {"O": "triplet", "O⁺": "quartet", "O⁻": "doublet"}, "in_ωB97M-V_eV": {"adiabatic ionisation energy": 13.79, "adiabatic electron affinity": 1.47}}], "thresholds": [{"bond dissociation energy at 0 K": "MoO2(NH2) → MoO(NH2) + O", "eV": {"ωB97M-V": 6.43, "PBE0-D3(BJ)": 6.38, "r²SCAN-D4": 6.78, "B2GP-PLYP-D3(BJ)": 6.8, "CCSD(T)": 6.68}, "agreement": "They agree on its sign, and span 0.42 eV (7% of ωB97M-V's).", "of_which_eV": {"zero-point": -0.12, "spin–orbit": 0.0}}, {"dissociative ionisation": "e⁻ + MoO2(NH2) → MoO(NH2)⁺ + O + 2 e⁻", "eV": {"ωB97M-V": 13.97, "PBE0-D3(BJ)": 14.02, "r²SCAN-D4": 14.51, "B2GP-PLYP-D3(BJ)": 14.33, "CCSD(T)": 14.35}, "agreement": "They agree on its sign, and span 0.54 eV (4% of ωB97M-V's).", "of_which_eV": {"zero-point": -0.1, "spin–orbit": 0.0}, "dissociation_energy_of_MoO2(NH2)⁺_into_these_in_ωB97M-V_eV": 5.36}, {"dissociative ionisation": "e⁻ + MoO2(NH2) → MoO(NH2) + O⁺ + 2 e⁻", "eV": {"ωB97M-V": 20.22, "PBE0-D3(BJ)": 20.2, "r²SCAN-D4": 20.47, "B2GP-PLYP-D3(BJ)": 20.45, "CCSD(T)": 20.19}, "agreement": "They agree on its sign, and span 0.28 eV (1% of ωB97M-V's).", "of_which_eV": {"zero-point": -0.12, "spin–orbit": 0.0}, "dissociation_energy_of_MoO2(NH2)⁺_into_these_in_ωB97M-V_eV": 11.6}, {"dissociative attachment": "e⁻ + MoO2(NH2) → MoO(NH2)⁻ + O", "eV": {"ωB97M-V": 5.49, "PBE0-D3(BJ)": 5.67, "r²SCAN-D4": 6.13, "B2GP-PLYP-D3(BJ)": 5.98, "CCSD(T)": 5.73}, "agreement": "They agree on its sign, and span 0.64 eV (12% of ωB97M-V's).", "of_which_eV": {"zero-point": -0.16, "spin–orbit": 0.0}, "dissociation_energy_of_MoO2(NH2)⁻_into_these_in_ωB97M-V_eV": 7.2}, {"dissociative attachment": "e⁻ + MoO2(NH2) → MoO(NH2) + O⁻", "eV": {"ωB97M-V": 4.96, "PBE0-D3(BJ)": 5.01, "r²SCAN-D4": 5.3, "B2GP-PLYP-D3(BJ)": 5.43, "CCSD(T)": 5.29}, "agreement": "They agree on its sign, and span 0.47 eV (9% of ωB97M-V's).", "of_which_eV": {"zero-point": -0.12, "spin–orbit": 0.0}, "dissociation_energy_of_MoO2(NH2)⁻_into_these_in_ωB97M-V_eV": 6.67}, {"ion pair": "e⁻ + MoO2(NH2) → MoO(NH2)⁺ + O⁻ + e⁻", "eV": {"ωB97M-V": 12.5, "PBE0-D3(BJ)": 12.65, "r²SCAN-D4": 13.02, "B2GP-PLYP-D3(BJ)": 12.95, "CCSD(T)": 12.95}, "agreement": "They agree on its sign, and span 0.52 eV (4% of ωB97M-V's).", "of_which_eV": {"zero-point": -0.1, "spin–orbit": 0.0}}]}, {"parts": [{"species": "MoO2", "name": "molybdenum dioxide", "spins": {"MoO2": "triplet", "MoO2⁺": "doublet", "MoO2⁻": "quartet"}, "in_ωB97M-V_eV": {"adiabatic ionisation energy": 8.63, "adiabatic electron affinity": 2.09}}, {"species": "NH2", "name": "amino radical", "spins": {"NH2": "doublet", "NH2⁺": "triplet", "NH2⁻": "singlet"}, "in_ωB97M-V_eV": {"adiabatic ionisation energy": 11.11, "adiabatic electron affinity": 0.67}}], "thresholds": [{"bond dissociation energy at 0 K": "MoO2(NH2) → MoO2 + NH2", "eV": {"ωB97M-V": 4.19, "PBE0-D3(BJ)": 4.13, "r²SCAN-D4": 4.12, "B2GP-PLYP-D3(BJ)": 4.23, "CCSD(T)": 4.26}, "agreement": "They agree on its sign, and span 0.14 eV (3% of ωB97M-V's).", "of_which_eV": {"zero-point": -0.2, "spin–orbit": 0.0}}, {"dissociative ionisation": "e⁻ + MoO2(NH2) → MoO2⁺ + NH2 + 2 e⁻", "eV": {"ωB97M-V": 12.82, "PBE0-D3(BJ)": 12.81, "r²SCAN-D4": 12.77, "B2GP-PLYP-D3(BJ)": 12.83, "CCSD(T)": 12.72}, "agreement": "They agree on its sign, and span 0.11 eV (1% of ωB97M-V's).", "of_which_eV": {"zero-point": -0.19, "spin–orbit": 0.0}, "dissociation_energy_of_MoO2(NH2)⁺_into_these_in_ωB97M-V_eV": 4.21}, {"dissociative ionisation": "e⁻ + MoO2(NH2) → MoO2 + NH2⁺ + 2 e⁻", "eV": {"ωB97M-V": 15.3, "PBE0-D3(BJ)": 15.22, "r²SCAN-D4": 15.2, "B2GP-PLYP-D3(BJ)": 15.31, "CCSD(T)": 15.38}, "agreement": "They agree on its sign, and span 0.18 eV (1% of ωB97M-V's).", "of_which_eV": {"zero-point": -0.26, "spin–orbit": 0.0}, "dissociation_energy_of_MoO2(NH2)⁺_into_these_in_ωB97M-V_eV": 6.68}, {"dissociative attachment": "e⁻ + MoO2(NH2) → MoO2⁻ + NH2", "eV": {"ωB97M-V": 2.1, "PBE0-D3(BJ)": 2.07, "r²SCAN-D4": 2.15, "B2GP-PLYP-D3(BJ)": 2.36, "CCSD(T)": 2.19}, "agreement": "They agree on its sign, and span 0.29 eV (14% of ωB97M-V's).", "of_which_eV": {"zero-point": -0.21, "spin–orbit": 0.0}, "dissociation_energy_of_MoO2(NH2)⁻_into_these_in_ωB97M-V_eV": 3.81}, {"dissociative attachment": "e⁻ + MoO2(NH2) → MoO2 + NH2⁻", "eV": {"ωB97M-V": 3.52, "PBE0-D3(BJ)": 3.59, "r²SCAN-D4": 3.59, "B2GP-PLYP-D3(BJ)": 3.58, "CCSD(T)": 3.54}, "agreement": "They agree on its sign, and span 0.07 eV (2% of ωB97M-V's).", "of_which_eV": {"zero-point": -0.21, "spin–orbit": 0.0}, "dissociation_energy_of_MoO2(NH2)⁻_into_these_in_ωB97M-V_eV": 5.23}, {"ion pair": "e⁻ + MoO2(NH2) → MoO2⁺ + NH2⁻ + e⁻", "eV": {"ωB97M-V": 12.15, "PBE0-D3(BJ)": 12.27, "r²SCAN-D4": 12.24, "B2GP-PLYP-D3(BJ)": 12.19, "CCSD(T)": 12.0}, "agreement": "They agree on its sign, and span 0.27 eV (2% of ωB97M-V's).", "of_which_eV": {"zero-point": -0.2, "spin–orbit": 0.0}}]}], "notes": ["In ωB97M-V the lowest dissociative ionisation here is e⁻ + MoO2(NH2) → MoO2⁺ + NH2 + 2 e⁻, at 12.82 eV. It's the lowest in the other methods too.", "In ωB97M-V the lowest dissociative attachment here is e⁻ + MoO2(NH2) → MoO2⁻ + NH2, at 2.10 eV. It's the lowest in the other methods too."]}, "structures": [{"species": "MoO2(NH2)", "spin": "doublet", "⟨S²⟩_in_ωB97M-V": 0.75, "in_ωB97X-D3(BJ)": {"parts": [{"part": "Mo", "count": 1, "Hirshfeld_charge_e": 0.84, "Hirshfeld_spin": 0.95}, {"part": "O", "count": 2, "distances_Å": {"Mo–O": 1.683}, "Hirshfeld_charge_e": -0.39, "Hirshfeld_spin": 0.03}, {"part": "NH2", "count": 1, "distances_Å": {"Mo–N": 1.933}, "Hirshfeld_charge_e": -0.07, "Hirshfeld_spin": 0.0}], "angles_degrees": {"N–Mo–O": [119], "O–Mo–O": [116]}, "zero_point_energy_eV": 0.865, "harmonic_wavenumbers_cm⁻¹": "104 210 318 472 620 626 724 1022 1067 1562 3569 3662", "atoms_Å": "Mo 0.000 0.000 0.000; O 0.363 -1.563 -0.507; O 1.301 1.054 0.168; N -1.557 0.272 1.113; H -1.697 1.073 1.714; H -2.241 -0.443 1.324"}}, {"species": "MoO2(NH2)⁺", "spin": "singlet", "spins_relaxed": ["singlet", "triplet"], "starts_relaxed": {"by the learned potential": 26, "by DFT": 8}, "in_ωB97X-D3(BJ)": {"parts": [{"part": "Mo", "count": 1, "Hirshfeld_charge_e": 1.3}, {"part": "O", "count": 2, "distances_Å": {"Mo–O": 1.648}, "Hirshfeld_charge_e": -0.22}, {"part": "NH2", "count": 1, "distances_Å": {"Mo–N": 1.88}, "Hirshfeld_charge_e": 0.13}], "angles_degrees": {"N–Mo–O": [108], "O–Mo–O": [109]}, "zero_point_energy_eV": 0.896, "harmonic_wavenumbers_cm⁻¹": "221 256 365 497 705 728 796 1089 1134 1560 3502 3595", "atoms_Å": "Mo 0.000 0.000 0.000; O 0.447 -1.581 -0.120; O 1.267 0.887 0.568; N -1.412 0.124 1.236; H -1.500 0.878 1.914; H -2.013 -0.659 1.482"}}, {"species": "MoO2(NH2)⁻", "spin": "singlet", "spins_relaxed": ["singlet", "triplet"], "electronic_energies_of_other_low_spins_over_this_one_eV": {"triplet": {"ωB97M-V": 0.27, "PBE0-D3(BJ)": 0.13, "r²SCAN-D4": 0.18, "B2GP-PLYP-D3(BJ)": 0.35}}, "starts_relaxed": {"by the learned potential": 44, "by DFT": 14}, "in_ωB97X-D3(BJ)": {"parts": [{"part": "Mo", "count": 1, "Hirshfeld_charge_e": 0.31}, {"part": "O", "count": 2, "distances_Å": {"Mo–O": 1.719}, "Hirshfeld_charge_e": -0.53}, {"part": "NH2", "count": 1, "distances_Å": {"Mo–N": 1.98}, "Hirshfeld_charge_e": -0.25}], "angles_degrees": {"N–Mo–O": [120], "O–Mo–O": [120]}, "zero_point_energy_eV": 0.825, "harmonic_wavenumbers_cm⁻¹": "100 182 295 403 418 528 638 932 990 1546 3593 3687", "atoms_Å": "Mo 0.000 0.000 0.000; O 0.518 -1.458 -0.750; O 1.039 1.369 0.016; N -1.788 0.101 0.843; H -2.167 0.916 1.302; H -2.457 -0.653 0.879"}}], "notes_on_the_results": {"doubts": ["ωB97M-V is 0.45 eV from CCSD(T) for e⁻ + MoO2(NH2) → MoO(NH2)⁺ + O⁻ + e⁻ (and over 0.35 eV for 1 more threshold), so the main value is unsure.", "CCSD(T) is unsure, since its triples move it by 0.77 eV for e⁻ + MoO2(NH2) → MoO(NH2) + O⁺ + 2 e⁻ (and over 0.6 eV for 2 more thresholds).", "In the reference determinant of B2GP-PLYP-D3(BJ), MoO(NH2)⁻ is a mixture of spins (⟨S²⟩ is 2.26, against 2.00 for a pure triplet), which makes B2GP-PLYP-D3(BJ) less sure.", "In the reference determinant of B2GP-PLYP-D3(BJ), MoO2⁺ is a mixture of spins (⟨S²⟩ is 0.91, against 0.75 for a pure doublet), which makes B2GP-PLYP-D3(BJ) less sure."]}, "run_times": ["ωB97X-D3(BJ) relaxations of a neutral species, with its vibrations, and its single points in four functionals and with spin–orbit coupling, and its ions at that structure, its Hartree–Fock orbitals and its dipole in small fields, in PySCF, 5 runs (1 to 6 atoms): 36 to 503 s each on 4 vCPUs (AMD EPYC, Intel Xeon).", "CCSD(T) in a quadruple-zeta basis, in PySCF, 6 runs (6 atoms): 69 to 550 s each on 16 vCPUs (AMD EPYC, Intel Xeon).", "search over the ions' shapes, conformers and spins, with the learned potential OrbMol-v2, 4 runs (3 to 6 atoms): 16 to 32 s each on 4 vCPUs (AMD EPYC, Intel Xeon).", "ωB97X-D3(BJ) relaxations of a cation, with its vibrations, and its single points in four functionals and with spin–orbit coupling, in PySCF, 5 runs (1 to 6 atoms): 7 to 457 s each on 4 vCPUs (AMD EPYC, Intel Xeon).", "ωB97X-D3(BJ) relaxations of an anion, with its vibrations, and its single points in four functionals and with spin–orbit coupling, in PySCF, 5 runs (1 to 6 atoms): 10 to 821 s each on 4 vCPUs (AMD EPYC, Intel Xeon).", "search over shapes, conformers and spins, with the learned potential OrbMol-v2 (5 atoms): 16 s on 4 vCPUs (AMD EPYC).", "CCSD(T) in a quadruple-zeta basis, in PySCF, 9 runs (3 to 5 atoms): 150 to 441 s each on 8 vCPUs (AMD EPYC, Intel Xeon).", "CCSD(T) in a quadruple-zeta basis, in PySCF, 6 runs (1 to 3 atoms): 5 to 10 s each on 4 vCPUs (AMD EPYC)."]}